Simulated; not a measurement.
{"step": "SiH2I2* → SiHI2* + H*", "covered_by": "F*, 18 in the cell, or 14.5 a nm²", "face": "tetragonal WSi₂(112)", "about": "Part of a network of reactions for the thermal atomic layer deposition of WSi2 on itself. The slab was cut from the crystal at rev-vdW-DF2's lattice (a = 3.226, c = 7.858 Å), and is 8.4 Å thick, with its lowest 57% of atoms held and Si outermost. In rev-vdW-DF2 it had the lowest surface energy of 19 endings of 9 low-index faces that aren't polar, each in its smallest cell, at chemical potentials midway between those of the film's equilibria with its two neighbouring solids. In rev-vdW-DF2's tests of this slab with Cl, CO and an adatom, a finer k-mesh than the energies' moved an energy of adsorption by up to 0.005 eV (0.3%), a wider cell (where the site was the same) by 0.04 eV (2.4%), and more held layers by 0.09 eV (5.5%), where the percentages are of those energies' mean size. Its outer atoms shift off their symmetric places, in patterns that lie within 0.02 eV a cell of one another. The film is taken to be this form of the crystal, though it may grow in another, or be amorphous.", "method": "Plane-wave PAW DFT in our DFT code. rev-vdW-DF2 made the structures and vibrations, from starts that learned potentials proposed, and r²SCAN+rVV10, optB88-vdW and RPBE are single points on those structures. optB88-vdW is close kin to rev-vdW-DF2, so their agreement shows little. RPBE has no dispersion, so it binds large fragments too weakly, to the slab and to each other. A star marks what is adsorbed. Energies are electronic, with no zero-point energy unless they say so. PET-MAD ran with D3 dispersion. The slab is W24Si60, with its lowest 48 atoms held, in a cell of 1.24 nm² by 27.5 Å, with a dipole correction. Its k-mesh is 2×2 shifted for structures and 3×3 for energies, which are extrapolated from a Gaussian smearing of 0.2 eV. Each energy had a search for lower electronic states. rev-vdW-DF2's also tested for a magnet, and the other methods have spin only where it found one. In a bond or a structure the slab's atoms are marked (s) and the layer's (l), and z is from the slab's highest atom under the layer alone. Atoms count as bonded within 1.22 times the sum of their covalent radii plus 0.1 Å, and hollows of different stacking aren't told apart. Wavenumbers are with the slab held still, so by the reduced mass the stretch of a bond to one of its atoms is too low, by up to about half where that atom is much the lighter. The layer is held still too, so the stretch of a heavy atom's bond to one of its light atoms can be several times too low. The layer's copies are spectators, and whatever the equation names is added to them. Every structure has that same count, which stay whole on the slab but are arranged anew, and its energy is taken against the layer alone, as its own search arranged it, which needn't be the lowest way. What is added can squeeze the spectators into the rest of a small cell, which can cost more than on a wide face at this coverage. Only a metal atom that is added, bare or in a complex, may bond to spectators, and not if one of its ligands is their like. Any other bond to one counts as another species, and so as another step. Whether such a layer would form, or last at a process's temperature, isn't tested here. Each reactant and product is at its lowest found, in a cell of its own with the whole layer. But SiH2I2* was sought by landing the free molecule, so a lower form may lie behind a barrier. A path may pass through such a form, and the values still count from the given one.", "the_layer_alone_in_rev-vdW-DF2": {"copies_by_their_bonds": {"F to 1 Si": 12, "F to 1 Si and 1 W": 4, "F to 2 Si": 2}, "it_rebuilds_the_face": "It moves atoms of the slab by up to about 1.5 Å."}, "search": "The learned potential PET-MAD began 18 scans and 40 guesses with the bonds half made, tried tops in 80 further arrangements of the spectators, and refined the lowest. DFT tried 3 of its lowest paths, and a lower one may exist. Moves between sites, of the spectators too, are taken to be faster than the step.", "known_errors": ["Against 15 barriers of small molecules on Ru, Rh, Ir and NiAl, derived from measurements (three are those of functionals that match molecular beams, one of them RPBE), the mean absolute error was 0.41 eV (46% of the mean size) in rev-vdW-DF2, 0.50 (55%) in r²SCAN+rVV10, 0.35 (39%) in optB88-vdW and 0.16 (18%) in RPBE. On average rev-vdW-DF2 put the 7 from the gas 0.56 eV (77%) too low, the 5 splittings on the surface 0.29 eV (31%) too low and the 3 recombinations 0.28 eV (22%) too high. In rev-vdW-DF2, 29 differences between them of over 0.2 eV (0.87 on average) were 58% off, and 86% had the right sign. So rev-vdW-DF2 missed our pass mark (0.2 eV and 25%, with differences under 50% off and 85% right in sign). RPBE met it. Trends between faces are barely tested. No measured case had a halogen, a precursor or a large ligand, or was on Mo or a silicide.", "That check is of clean faces. Among spectators only two values were checked, water's binding among O on Ru and CO's barrier to burning among O on Rh (with 0.44 of a layer, against the measured 0.5), and the mean absolute error was 0.18 eV (20% of the mean size) in rev-vdW-DF2, 0.33 (37%) in r²SCAN+rVV10, 0.18 (21%) in optB88-vdW and 0.27 (30%) in RPBE. These are too few for a pass.", "A lower arrangement may exist. A fragment that is no step's reactant has seldom had such a start.", "Of 161 random states and tops on covered faces, a search twice as long from another seed found one lower by over 0.1 eV for 29 (18%), by 1.12 eV at most, and only a higher one for 25. It found one for 1 of the 2 that had none.", "In 14 random cases with no spin in the narrower cells, VASP's r²SCAN+rVV10 gave the saddles' heights over their two ends within 0.008 eV of this program's on average (1.0% of their mean size), and 0.04 eV at worst."], "outcome": "On the lowest proposed path DFT couldn't converge this step's saddle, so the barrier is only an estimate, which may be too high or too low. The top is no stationary point: DFT relaxed it with its reacting coordinates held where PET-MAD's path was highest, and with springs on any other bond within the adsorbate that was about to part. Its distances from the slab were held too, as a first relaxation slid away from that point or was otherwise unsound. ", "top_above_the_reactants_eV": {"clean": {"rev-vdW-DF2": 0.18, "r²SCAN+rVV10": 0.25, "optB88-vdW": 0.22, "RPBE": 0.28}}, "top_above_the_free_molecule_eV": {"clean": {"rev-vdW-DF2": -0.45, "r²SCAN+rVV10": -0.41, "optB88-vdW": -0.48, "RPBE": 0.46}}, "top_above_the_products_eV": {"clean": {"rev-vdW-DF2": 1.5, "r²SCAN+rVV10": 1.71, "RPBE": 1.55}}, "reaction_energy_eV": {"covered": {"rev-vdW-DF2": -0.31, "r²SCAN+rVV10": -0.74, "optB88-vdW": -0.14, "RPBE": 0.62, "range": "1.36 eV, 301% of their mean size (0.60 eV without RPBE)", "signs": "differ, but only by RPBE's"}, "clean": {"rev-vdW-DF2": -1.31, "r²SCAN+rVV10": -1.46, "optB88-vdW": -1.31, "RPBE": -1.27}}, "in_rev-vdW-DF2": {"apart": {"SiH2I2*": "no bond to the slab", "H*": "H to 1 Si and 1 W", "SiHI2*": "Si to 1 Si"}, "at_the_top": {"bonds_to_the_slab_Å": {"Si2–Si(s)": [2.82], "H4–Si(s)": [1.9], "H4–W(s)": [2.03]}, "own_bonds_Å": {"I1–Si2": 2.45, "Si2–H3": 1.48, "Si2–I5": 2.44}, "bader_charge_e": 0.06, "bader_charges_e": {"I1": -0.32, "H3": -0.55, "H4": -0.31, "I5": -0.35}, "work_function_eV": {"the_layer_alone": 6.8, "with_it": 6.24}, "wavenumbers_cm-1": "720i 24 42 50 52 64 94 135 303 379 587 710 731 849 2190", "to_the_nearest_spectators_Å": ["H3–F(l) 2.20", "Si2–F(l) 2.94", "I1–F(l) 3.25"]}}, "notes": ["In RPBE the reactant lies above the free molecule at this structure, so barriers and rates from that state mean little there."], "doubts": ["Some of these results are doubtful; see the notes after them."], "notes_on_the_results": {"doubts": ["H*, with the layer, moves an atom of the slab by about 1.73 Å, so it doesn't simply lie on the face as that was cut.", "SiHI2*, with the layer, moves an atom of the slab by about 1.21 Å, so it doesn't simply lie on the face as that was cut.", "In rev-vdW-DF2 2 of 5 starts of SiHI2* on the clean face didn't stay as they were. The lowest of those became SiI2* + H*, 0.41 eV below the given state, which may be short-lived.", "The top, with the layer, moves an atom of the slab by about 1.78 Å, so it doesn't simply lie on the face as that was cut.", "The top is taken against the reactant's rearranged layer too."]}, "run_times": ["a search for a fragment's layers with the learned potential PET-MAD (113 atoms): 4,293 s on 16 vCPUs (AMD EPYC).", "anneals by molecular dynamics, and relaxations with a learned potential, and not DFT (102 atoms): 101 s on one shared H100.", "relaxations with a learned potential, and not DFT (102 atoms): 2 s on one shared H100.", "rev-vdW-DF2 relaxation of a slab in our DFT code, 5 runs (102 atoms): 96 to 160 s each on 16 vCPUs (AMD EPYC).", "rev-vdW-DF2 single point on a slab in our DFT code, with a search for lower electronic states, 6 runs (102 to 107 atoms): 28 to 717 s each on 16 vCPUs (AMD EPYC, Intel Xeon).", "a search for a fragment's poses with the learned potential PET-MAD (89 atoms): 413 s on 16 vCPUs (AMD EPYC).", "a search for a step's saddles with the learned potential PET-MAD, 2 runs (89 to 107 atoms): 2,688 to 2,724 s each on 16 vCPUs (AMD EPYC, Intel Xeon).", "a search for a fragment's poses among spectators with the learned potential PET-MAD (107 atoms): 1,628 s on 16 vCPUs (Intel Xeon).", "rev-vdW-DF2 search for a saddle and its ends in our DFT code, with the learned potential PET-MAD choosing the steps, 2 runs (107 atoms): 4,856 to 6,221 s each on 16 vCPUs (AMD EPYC).", "r²SCAN+rVV10 single point on a slab in our DFT code, with a search for lower electronic states, 3 runs (102 to 107 atoms): 134 to 257 s each on 16 vCPUs (AMD EPYC).", "optB88-vdW single point on a slab in our DFT code, with a search for lower electronic states, 3 runs (102 to 107 atoms): 49 to 185 s each on 16 vCPUs (Intel Xeon).", "RPBE single point on a slab in our DFT code, with a search for lower electronic states, 3 runs (102 to 107 atoms): 38 to 60 s each on 16 vCPUs (AMD EPYC, Intel Xeon).", "rev-vdW-DF2 relaxation of a held top in our DFT code, with the learned potential PET-MAD choosing the steps, 2 runs (107 atoms): 177 to 344 s each on 16 vCPUs (Intel Xeon).", "rev-vdW-DF2 force constants of an adsorbate by finite differences in our DFT code (107 atoms): 575 s on 16 vCPUs (Intel Xeon)."]}